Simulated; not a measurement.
{"formula": "Mg14GaSb", "space_group": "Amm2", "property": "electric field gradients and quadrupole couplings", "method": {"name": "r²SCAN", "program": "dft", "known_error": "In our tests on 74 crystals, 83 quadrupole couplings of various elements lay typically 10% from the measured ones, and within 25% four times in five, though small ones can be far off."}, "notes": ["The gradients are for atoms at rest. Vzz is the tensor's principal value of largest size. A coupling is the size of eQVzz/h, for the isotope's tabulated quadrupole moment Q (Stone, IAEA, INDC(NDS)-0833, 2021). A site's number counts its element's sites in the structure's order.", "Spin–orbit coupling is left out, which can move the gradients at and beside Sb. In our tests it moved some heavy elements' by next to nothing, and Bi's in Bi₂Se₃ by over half."], "caution": "Some of these results are doubtful; see the notes after them.", "structure": {"cell": {"a": 10.247, "b": 6.369, "c": 10.901}, "sites": [["Mg", "2a", 0, 0, -0.0005], ["Mg", "2a", 0, 0, 0.5], ["Mg", "4c", 0.2476, 0, 0.1695], ["Mg", "4c", 0.2523, 0, 0.6679], ["Mg", "4d", 0, 0.2497, 0.7515], ["Mg", "4e", 0.5, 0.2499, 0.7494], ["Mg", "8f", 0.2553, 0.246, 0.4188], ["Ga", "2b", 0.5, 0, 0.5047], ["Sb", "2b", 0.5, 0, 0.0035]], "relaxed_in": "r²SCAN", "starting_structure": "a calculated one from the Alexandria database"}, "values": {"sites": {"Mg1": {"Vzz_1e21_V_per_m2": 0.1, "asymmetry": 0.33, "isotope": "25Mg", "quadrupole_coupling_size_MHz": 0.498, "highest_NQR_line_MHz": 0.146}, "Mg2": {"Vzz_1e21_V_per_m2": null}, "Mg3": {"Vzz_1e21_V_per_m2": 0.51, "asymmetry": 0.32, "isotope": "25Mg", "quadrupole_coupling_size_MHz": 2.46, "highest_NQR_line_MHz": 0.723}, "Mg4": {"Vzz_1e21_V_per_m2": 0.31, "asymmetry": 0.27, "isotope": "25Mg", "quadrupole_coupling_size_MHz": 1.47, "highest_NQR_line_MHz": 0.436}, "Mg5": {"Vzz_1e21_V_per_m2": 0.27, "asymmetry": 0.65, "isotope": "25Mg", "quadrupole_coupling_size_MHz": 1.32, "highest_NQR_line_MHz": 0.371}, "Mg6": {"Vzz_1e21_V_per_m2": -0.8, "asymmetry": 0.7, "isotope": "25Mg", "quadrupole_coupling_size_MHz": 3.83, "highest_NQR_line_MHz": 1.06}, "Mg7": {"Vzz_1e21_V_per_m2": -0.45, "asymmetry": 0.64, "isotope": "25Mg", "quadrupole_coupling_size_MHz": 2.14, "highest_NQR_line_MHz": 0.602}, "Ga": {"Vzz_1e21_V_per_m2": 7.4, "asymmetry": 0.06, "isotope": "69Ga", "quadrupole_coupling_size_MHz": 30.6, "highest_NQR_line_MHz": 15.3}, "Sb": {"Vzz_1e21_V_per_m2": -4.17, "asymmetry": 0.49, "Vzz_axis": "along c", "isotope": "121Sb", "quadrupole_coupling_size_MHz": 54.8, "highest_NQR_line_MHz": 15.7}}}, "ground_state": {"method": "r²SCAN", "program": "dft", "energy_above_hull_meV_per_atom": 81, "magnetic_order": "none"}, "notes_on_the_results": {"notes": ["In 10²¹ V/m², Vzz comes out as −0.1 (asymmetry 0.99) at Mg2. That isn't given as a value, since it changes much with the k-points.", "By Löwdin's projections, Sb's p orbital along the axis of Vzz holds 1.57 electrons, and the two across it 1.42 each on average. These counts move charge from anions to cations, so they compare only between sites with like neighbours, and to about 0.03 electron. In our tests an imbalance of under 0.2 electron followed the gradient poorly.", "At Mg1, Mg3, Mg4, Mg5, Mg6, Mg7 and Ga, a coarser mesh of k-points may change the gradient by up to a quarter, or by 0.04 × 10²¹ V/m² where it is small.", "Where the asymmetry is near 1, Vzz's sign and axis say little.", "The remaining notes are on the crystal's structure and ground state.", "Another structure of this formula, one from the Materials Project in space group P-6m2, lies 14 meV per atom below the crystal."]}, "run_times": {"this_property": ["r²SCAN single point with electric field gradients, 2 runs (16 atoms): 23 s (256 k-points) and 31 s (600 k-points) on 16 vCPUs (AMD EPYC).", "r²SCAN single point (16 atoms, 576 k-points): 45 s on 16 vCPUs (AMD EPYC).", "Together these used 26 vCPU-minutes."]}}